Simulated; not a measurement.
{"formula": "ScHfNb2C4", "space_group": "R3m", "property": "Bader charges", "method": {"name": "r²SCAN, with Bader's analysis of the density", "program": "our DFT code", "known_error": "In our tests on over 100 crystals, our DFT code's and VASP's mean charges of an element differed by 0.01 e in the median, and by about 0.3 e at most, in perchlorates, where our DFT code's match a calculation with all the electrons."}, "notes": ["Sites are numbered by element in the order of the structure's list, and are given only where an element's atoms differ by 0.05 e or more.", "A Bader charge is not an oxidation state: in a salt it's usually smaller, and in an alloy it also counts how the atoms share the space.", "Our own script averages the atoms' charges, and gives any maximum of the density on a bond between two like atoms of a non-metal or metalloid to those atoms.", "Electrons between the atoms, as in an electride, count as an atom's unless the density has a maximum there.", "The values leave out spin–orbit coupling."], "structure": {"cell": {"a": 3.22, "c": 31.653}, "sites": [["Sc", "3a", 0, 0, 0], ["Hf", "3a", 0, 0, 0.25], ["Nb", "3a", 0, 0, 0.4983], ["Nb", "3a", 0, 0, 0.7501], ["C", "3a", 0, 0, 0.1246], ["C", "3a", 0, 0, 0.3784], ["C", "3a", 0, 0, 0.6228], ["C", "3a", 0, 0, 0.8714]], "relaxed_in": "r²SCAN", "starting_structure": "a calculated one, made by putting other elements into a structure from the Materials Project or the Crystallography Open Database and relaxing it with the learned potential PET-OMat"}, "values": {"mean_charges_e": {"Sc": 1.74, "Hf": 2.04, "Nb": 1.89, "C": -1.89}, "charges_of_unlike_sites_e": {"C1": -1.81, "C2": -1.84, "C3": -2.03, "C4": -1.88}, "mean_basin_volumes_Å3": {"Sc": 9.0, "Hf": 10.9, "Nb": 11.0, "C": 13.2}}, "ground_state": {"method": "r²SCAN", "program": "our DFT code", "energy_above_hull_meV_per_atom": 44, "magnetic_order": "none"}, "run_times": {"this_property": ["Our DFT code, r²SCAN single point with Bader charges (8 atoms, 1,024 k-points): 32 s on 4 vCPUs (AMD EPYC)."]}}